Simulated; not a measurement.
{"formula": "In2S3", "space_group": "R-3c", "property": "shifts of the vibrations at Γ with pressure", "method": {"name": "harmonic modes at Γ, from force constants by perturbation theory in r²SCAN, in cells with 2% less and more volume, with the shape and atoms relaxed", "program": "The DFT code, with our own scripts for the modes and their slopes", "known_error": "In our tests on 14 insulators without moments, half of 62 measured slopes, all under 10 cm⁻¹ per GPa, were met within 0.4, and nine in ten within 1.1."}, "notes": ["A Grüneisen parameter is −d ln ν/d ln V, and a slope is that times the frequency over the bulk modulus, both at zero pressure and 0 K.", "In our tests, two codes' Grüneisen parameters differed by up to 0.15 for lines above 170 cm⁻¹, and mostly by up to 0.4 for those from 90 to 150, and none under 90 was compared. For a line near 90 cm⁻¹ that pressure softens fast, they were −5.9 and −4.4.", "Polar modes are taken at their transverse frequencies.", "The remaining notes are on the crystal's structure and ground state.", "The measured crystal that matches it was made under high pressure, and may be only metastable at normal pressure.", "A real form can lie above another if it is made at high pressure or temperature. DFT can also misrank two forms, as r²SCAN puts rutile above anatase, and hcp Co above bcc."], "structure": {"cell": {"a": 6.6, "c": 17.729}, "sites": [["In", "12c", 0, 0, 0.1456], ["S", "18e", 0.2996, 0, 0.25]], "relaxed_in": "r²SCAN", "starting_structure": "a measured one from the Crystallography Open Database"}, "values": {"highest_mode_slope_cm-1_per_GPa": 7.4, "highest_mode_gruneisen_parameter": 1.79, "least_gruneisen_parameter_of_modes_from_50_cm-1": 0.8, "modes": [{"frequency_cm-1": 65, "symmetry": "A2g", "allowed_in": "neither Raman nor infrared", "gruneisen_parameter": 0.8, "slope_cm-1_per_GPa": 0.7, "kinetic_energy_and_motion": "In 92%"}, {"frequency_cm-1": 84, "symmetry": "A1g", "allowed_in": "Raman", "gruneisen_parameter": 0.9, "slope_cm-1_per_GPa": 0.9, "kinetic_energy_and_motion": "In 95%"}, {"frequency_cm-1": 87, "symmetry": "Eg", "allowed_in": "Raman", "gruneisen_parameter": 1.2, "slope_cm-1_per_GPa": 1.3, "kinetic_energy_and_motion": "In 95%"}, {"frequency_cm-1": 103, "symmetry": "Eu", "allowed_in": "infrared", "gruneisen_parameter": 1.5, "slope_cm-1_per_GPa": 1.9, "kinetic_energy_and_motion": "In 93%"}, {"frequency_cm-1": 146, "symmetry": "A2u", "allowed_in": "infrared", "gruneisen_parameter": 1.4, "slope_cm-1_per_GPa": 2.6, "kinetic_energy_and_motion": "S 75%, In 25%"}, {"frequency_cm-1": 147, "symmetry": "Eg", "allowed_in": "Raman", "gruneisen_parameter": 0.9, "slope_cm-1_per_GPa": 1.7, "kinetic_energy_and_motion": "In 74%, S 26%"}, {"frequency_cm-1": 165, "symmetry": "Eg", "allowed_in": "Raman", "gruneisen_parameter": 1.1, "slope_cm-1_per_GPa": 2.1, "kinetic_energy_and_motion": "S 87%"}, {"frequency_cm-1": 171, "symmetry": "A1u", "allowed_in": "neither Raman nor infrared", "gruneisen_parameter": 0.97, "slope_cm-1_per_GPa": 2.0, "kinetic_energy_and_motion": "In 100%"}, {"frequency_cm-1": 177, "symmetry": "Eu", "allowed_in": "infrared", "gruneisen_parameter": 1.35, "slope_cm-1_per_GPa": 2.9, "kinetic_energy_and_motion": "S 85%"}, {"frequency_cm-1": 222, "symmetry": "Eg", "allowed_in": "Raman", "gruneisen_parameter": 2.08, "slope_cm-1_per_GPa": 5.6, "kinetic_energy_and_motion": "S 87%; stretches In–S"}, {"frequency_cm-1": 232, "symmetry": "A2g", "allowed_in": "neither Raman nor infrared", "gruneisen_parameter": 1.18, "slope_cm-1_per_GPa": 3.3, "kinetic_energy_and_motion": "S 92%"}, {"frequency_cm-1": 242, "symmetry": "Eu", "allowed_in": "infrared", "gruneisen_parameter": 2.48, "slope_cm-1_per_GPa": 7.2, "kinetic_energy_and_motion": "S 84%, In 16%; stretches In–S"}, {"frequency_cm-1": 259, "symmetry": "A2u", "allowed_in": "infrared", "gruneisen_parameter": 2.24, "slope_cm-1_per_GPa": 7.0, "kinetic_energy_and_motion": "S 96%; stretches In–S"}, {"frequency_cm-1": 277, "symmetry": "Eu", "allowed_in": "infrared", "gruneisen_parameter": 1.72, "slope_cm-1_per_GPa": 5.7, "kinetic_energy_and_motion": "S 94%; stretches In–S"}, {"frequency_cm-1": 292, "symmetry": "A1g", "allowed_in": "Raman", "gruneisen_parameter": 1.56, "slope_cm-1_per_GPa": 5.5, "kinetic_energy_and_motion": "S 95%; stretches In–S"}, {"frequency_cm-1": 300, "symmetry": "A1u", "allowed_in": "neither Raman nor infrared", "gruneisen_parameter": 1.46, "slope_cm-1_per_GPa": 5.3, "kinetic_energy_and_motion": "S 100%; stretches In–S"}, {"frequency_cm-1": 334, "symmetry": "A2g", "allowed_in": "neither Raman nor infrared", "gruneisen_parameter": 1.73, "slope_cm-1_per_GPa": 7.0, "kinetic_energy_and_motion": "S 100%; stretches In–S"}, {"frequency_cm-1": 341, "symmetry": "Eg", "allowed_in": "Raman", "gruneisen_parameter": 1.79, "slope_cm-1_per_GPa": 7.4, "kinetic_energy_and_motion": "S 95%; stretches In–S"}], "bulk_modulus_GPa": 83, "percent_change_of_axes_for_1_percent_of_volume": {"a": 0.29, "c": 0.41}}, "measured": ["Measured on In2S3 (I41/amd): bulk modulus 63 GPa (powder, high-pressure X-ray diffraction)."], "ground_state": {"method": "r²SCAN", "program": "dft", "energy_above_hull_meV_per_atom": 21, "magnetic_order": "none"}, "notes_on_the_results": {"notes": ["A separate calculation of its harmonic spectrum, by frozen waves, found no imaginary mode at its own wavevectors.", "The remaining notes are on the crystal's structure and ground state.", "The crystal lies 21 meV per atom above another structure of this formula, a measured one (COD 4000813) in space group I4_1/amd.", "At its size, the gap in r²SCAN is typically 20 to 40% too narrow, by our tests, and can be under half the real one."]}, "run_times": {"this_property": ["r²SCAN relaxation in a fixed cell, 5 runs (10 atoms, 6×6×6 k-mesh): from 6 s (1 step) to 10 s (3 steps) on 16 vCPUs (AMD EPYC), summing to 40 s.", "r²SCAN DFPT Γ-point phonons with their ground state, 3 runs (10 atoms, 100 k-points): 17 to 20 s each on 16 vCPUs (AMD EPYC), summing to 56 s.", "Together these used 26 vCPU-minutes."]}}